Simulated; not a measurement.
{"formula": "Co3In2S2", "space_group": "R-3m", "property": "shifts of the vibrations at Γ with pressure", "method": {"name": "harmonic modes at Γ, from force constants by displacements in r²SCAN, in cells with 2% less and more volume, with the shape and atoms relaxed, in the same magnetic order", "program": "The DFT code, with our own scripts for the modes and their slopes", "known_error": "In our only test on a metal, Sb, the slope was nearly twice the measured one, while in 14 insulators without moments, half of 62 measured slopes, all under 10 cm⁻¹ per GPa, were met within 0.4."}, "notes": ["A Grüneisen parameter is −d ln ν/d ln V, and a slope is that times the frequency over the bulk modulus, both at zero pressure and 0 K.", "In our tests, two codes' Grüneisen parameters differed by up to 0.15 for lines above 170 cm⁻¹, and mostly by up to 0.4 for those from 90 to 150, and none under 90 was compared. For a line near 90 cm⁻¹ that pressure softens fast, they were −5.9 and −4.4.", "In our tests on 20 non-magnetic metals in r²SCAN, 1.5 times the k-points along each axis changed the highest line's Grüneisen parameter by 3% or less in 18, and by 10 and 14% in the other two.", "The magnetic order lowers the symmetry, and so splits some lines. Their means are given.", "The k-points can move a metal's low modes far: in our tests a denser mesh raised one by half in one metal, and made a large imaginary one real in another.", "The remaining notes are on the crystal's structure and ground state.", "r²SCAN can give a metal moments that are too large, or that the real one lacks, and can choose the wrong order.", "r²SCAN puts the magnetic metals Cr, Fe and Co too low in energy beside many of their compounds, so this crystal's energy above the hull may be too high."], "caution": "Some of these results are doubtful; see the notes after them.", "values": {"highest_mode_slope_cm-1_per_GPa": 4.4, "highest_mode_gruneisen_parameter": 0.95, "least_gruneisen_parameter_of_modes_from_50_cm-1": 0.73, "modes": [{"frequency_cm-1": 57, "symmetry": "A2u", "allowed_in": "infrared", "gruneisen_parameter": 2.3, "slope_cm-1_per_GPa": 1.5, "kinetic_energy_and_motion": "In 83%"}, {"frequency_cm-1": 87, "symmetry": "Eu", "allowed_in": "infrared", "gruneisen_parameter": 1.9, "slope_cm-1_per_GPa": 1.9, "kinetic_energy_and_motion": "In 87%"}, {"frequency_cm-1": 150, "symmetry": "Eu", "allowed_in": "infrared", "gruneisen_parameter": 2.2, "slope_cm-1_per_GPa": 3.8, "kinetic_energy_and_motion": "Co 91%"}, {"frequency_cm-1": 158, "symmetry": "Eu", "allowed_in": "infrared", "gruneisen_parameter": 1.0, "slope_cm-1_per_GPa": 1.8, "kinetic_energy_and_motion": "In 46%, Co 28%, S 26%"}, {"frequency_cm-1": 169, "symmetry": "A2u", "allowed_in": "infrared", "gruneisen_parameter": 1.8, "slope_cm-1_per_GPa": 3.4, "kinetic_energy_and_motion": "In 64%, Co 21%, S 16%"}, {"frequency_cm-1": 200, "symmetry": "A1u", "allowed_in": "neither Raman nor infrared", "gruneisen_parameter": 1.64, "slope_cm-1_per_GPa": 3.7, "kinetic_energy_and_motion": "Co 100%"}, {"frequency_cm-1": 254, "symmetry": "A2u", "allowed_in": "infrared", "gruneisen_parameter": 1.68, "slope_cm-1_per_GPa": 4.9, "kinetic_energy_and_motion": "Co 81%"}, {"frequency_cm-1": 258, "symmetry": "Eu", "allowed_in": "infrared", "gruneisen_parameter": 1.59, "slope_cm-1_per_GPa": 4.7, "kinetic_energy_and_motion": "Co 80%, In 15%"}, {"frequency_cm-1": 303, "symmetry": "Eg", "allowed_in": "Raman", "gruneisen_parameter": 0.88, "slope_cm-1_per_GPa": 3.0, "kinetic_energy_and_motion": "S 100%"}, {"frequency_cm-1": 375, "symmetry": "Eu", "allowed_in": "infrared", "gruneisen_parameter": 0.73, "slope_cm-1_per_GPa": 3.1, "kinetic_energy_and_motion": "Co 52%, S 47%; stretches Co–S"}, {"frequency_cm-1": 399, "symmetry": "A2u", "allowed_in": "infrared", "gruneisen_parameter": 0.95, "slope_cm-1_per_GPa": 4.3, "kinetic_energy_and_motion": "S 52%, Co 48%; stretches Co–S"}, {"frequency_cm-1": 403, "symmetry": "A1g", "allowed_in": "Raman", "gruneisen_parameter": 0.95, "slope_cm-1_per_GPa": 4.4, "kinetic_energy_and_motion": "S 100%; stretches Co–S"}], "bulk_modulus_GPa": 87, "percent_change_of_axes_for_1_percent_of_volume": {"a": 0.3, "c": 0.39}}, "structure": {"cell": {"a": 5.302, "c": 13.696}, "sites": [["Co", "9d", 0.5, 0, 0.5], ["In", "3a", 0, 0, 0], ["In", "3b", 0, 0, 0.5], ["S", "6c", 0, 0, 0.2779]], "relaxed_in": "r²SCAN", "starting_structure": "a measured one from the Crystallography Open Database"}, "ground_state": {"method": "r²SCAN", "program": "dft", "energy_above_hull_meV_per_atom": 74, "magnetic_order": "antiferromagnetic"}, "notes_on_the_results": {"notes": ["If it's really a metal, free electrons largely hide the infrared lines.", "A separate calculation of its harmonic spectrum, by frozen waves, found no imaginary mode at its own wavevectors.", "The remaining notes are on the crystal's structure and ground state.", "In its magnetic order, a distortion strains the crystal by up to 0.6% and shifts atoms by up to 0.03 Å, which is averaged out in the structure that is given.", "The ground state's bands, in r²SCAN, touch or overlap only slightly, and that functional can close a real gap."]}, "run_times": {"this_property": ["r²SCAN relaxation in a fixed cell, 7 runs (14 atoms, 400 k-points, spin-polarised): from 30 s (1 step) to 2.6 min (3 steps) on 16 vCPUs (AMD EPYC), summing to 7.5 min.", "r²SCAN finite-difference Γ-point phonons with their ground state, 3 runs (14 atoms, 400 k-points, spin-polarised): 44 to 46 min each on 16 vCPUs (AMD EPYC), summing to 2.3 h.", "Together these used 38 vCPU-hours."]}}